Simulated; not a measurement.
{"formula": "La8In", "space_group": "C2/m", "property": "orbital make-up of the electronic states", "method": {"name": "r²SCAN, with Löwdin's projections of the states", "program": "our DFT code", "known_error": "In our tests on 61 crystals, our DFT code and VASP agreed within 0.05 eV on a centre and 1 point on a share nine times in ten, but another choice of orbitals often changes a share by 10 to 60% of itself, and typically moves a centre by 0.1 eV, or by 0.3 for an early metal's d and 0.7 for a metal's p."}, "notes": ["Our DFT code projects the states on free atoms' orbitals, made orthogonal by Löwdin's method, and our own script averages over energy, so counts and shares are approximate.", "A shell's centre is the mean energy of the middle 80% of its filled states, over all its element's atoms, and its marks are the means around their 10% and 90% points. Its count includes its share of the bonds, so a formally empty shell has one too.", "Energies are from the Fermi level, and states are counted down to −12 eV, or −17 for La 5d, In 5s and In 5p. A shell may have gaps between its marks, so its centre is a mean and needn't be a level. Weight in a distant band can pull a mark far out, and the centre too.", "Densities of states are of both spins, and are converged to about 5%, except beside narrow peaks and in dips. Those at the Fermi level are averaged over about 0.1 eV, so beside a steep edge they take in its tail.", "The rest of the states lies in shells that aren't named, such as most elements' outer s, or in no orbital, as between the atoms. Most metals' empty p shells aren't projected on, so their neighbours' counts and shares take in part of that weight.", "The d shell of La is wide enough to take in part of the neighbours' states, so its weight in the filled states and at the Fermi level can be too high.", "The f shell of La is empty in the free atom, so its count is mixed in from other states, and its weight in the filled states and at the Fermi level depends much on the projection.", "These states are calculated without spin–orbit coupling, which would split In 5p."], "structure": {"cell": {"a": 6.374, "b": 10.94, "c": 9.3, "beta": 103.97}, "sites": [["La", "4g", 0, 0.3366, 0], ["La", "4i", 0.1951, 0, 0.6811], ["La", "8j", 0.2332, 0.3476, 0.6743], ["In", "2a", 0, 0, 0]], "relaxed_in": "r²SCAN", "starting_structure": "a calculated one from the Alexandria database"}, "values": {"filled_shells": {"La 5d": {"electrons_per_atom": 2.3, "centre_eV": -0.91, "lower_mark_eV": -2.1, "upper_mark_eV": -0.2}, "La 4f": {"electrons_per_atom": 0.1, "centre_eV": -0.59, "lower_mark_eV": -1.4, "upper_mark_eV": -0.1}, "In 5s": {"electrons_per_atom": 1.2, "centre_eV": -5.23, "lower_mark_eV": -5.4, "upper_mark_eV": -4.6}, "In 5p": {"electrons_per_atom": 2.1, "centre_eV": -1.33, "lower_mark_eV": -2.0, "upper_mark_eV": -0.4}}, "states_at_the_fermi_level_per_eV_per_atom": 1.32, "mean_states_per_eV_per_atom_in_ranges_from_the_fermi_level": {"−1.5 to 0 eV": 1.44, "−0.3 to 0 eV": 1.52, "0 to 0.3 eV": 1.33, "0 to 1.5 eV": 1.57}, "shares_at_the_fermi_level_percent": {"La 5d": 78, "La 4f": 9, "In 5p": 3, "the rest": 10}, "states_at_the_fermi_level_per_eV_per_atom_of_its_element": {"La 5d": 1.16, "La 4f": 0.13, "In 5s": 0.022, "In 5p": 0.34}}, "ground_state": {"method": "r²SCAN", "program": "our DFT code", "energy_above_hull_meV_per_atom": 35, "magnetic_order": "none"}, "notes_on_the_results": {"notes": ["Within 1.5 eV of the Fermi level the density of states, per eV and atom and averaged over about 0.1 eV, is highest (2.10) at the upper end of that range. Within 1.5 eV of the Fermi level it is lowest (1.03) at +0.40 eV."]}, "run_times": {"this_property": ["Our DFT code, r²SCAN single point with density of states (9 atoms, 196 k-points, 1,152-point k-mesh for the density of states): 48 s on 16 vCPUs (AMD EPYC)."]}}